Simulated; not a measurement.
{"formula": "BiCoPdO6", "space_group": "P-31c", "property": "band gap", "method": {"name": "HSE06, without phonons or spin–orbit coupling, but for the values that name the coupling", "program": "dft", "known_error": "In our tests on eight compounds of Cr, Fe, Co or Ni without moments, HSE06's gap was always wider than the measured one, by 0.5 to 2.3 eV, about as much as it lay above plain r²SCAN's."}, "notes": ["If this gap lies between the filled and the empty d levels of Co, HSE06 may overstate it, since in pyrite it sets such levels over 1 eV farther apart than GW does (Zhang and Jiang, 2021, Front. Chem. 9, 747972).", "HSE06's band edges were sought on its k-mesh, at points where the ground state's bands lie at or near their edges, and where its own levels pointed to a narrower gap. So a place that symmetry doesn't fix is usually taken from those bands, and is only rough.", "The change that spin–orbit coupling makes to the gap is from HSE06 made self-consistent with it.", "Coordinates of k are in the reciprocal axes of the conventional cell."], "caution": "The crystal's structure or ground state is in some doubt; see the notes after the results.", "values": {"band_gap_eV": 0.72, "gap_type": "indirect", "valence_top_at": "M", "conduction_bottom_at": "near k = (0.66, −0.33, 0.2)", "least_direct_gap_eV": 0.88, "least_direct_gap_at": "near k = (0.65, −0.3, 0.2)", "band_gap_with_spin_orbit_eV": 0.77, "least_direct_gap_with_spin_orbit_eV": 0.92}, "structure": {"cell": {"a": 5.015, "c": 9.046}, "sites": [["Bi", "2b", 0, 0, 0], ["Co", "2c", "1/3", "2/3", 0.25], ["Pd", "2d", "2/3", "1/3", 0.25], ["O", "12i", 0.0129, 0.3681, 0.132]], "relaxed_in": "r²SCAN+U (U = 2.3 eV on Co)", "starting_structure": "a calculated one from the Alexandria database"}, "ground_state": {"method": "r²SCAN+U", "program": "dft", "energy_above_hull_meV_per_atom": 73, "band_gap_eV": 0.0, "band_gap_with_spin_orbit_eV": 0.0, "magnetic_order": "none"}, "notes_on_the_results": {"notes": ["The structure was relaxed as a metal's, since r²SCAN+U leaves it no gap.", "The remaining notes are on the crystal's structure and ground state.", "The crystal comes out as a metal with its U, which suits insulators: a U favours moments, and an order of charges or orbitals that would open a gap can be missed.", "Spin–orbit coupling takes the ground state's density of states at the Fermi level from 0.10 to 0.13 per eV per atom."]}, "run_times": {"this_property": ["HSE06 single point with band energies, 8 runs (18 atoms, 75 k-points): from 60 s (bands at 18 k-points) to 94 s (bands at 7 k-points) on 16 vCPUs (Intel Xeon), summing to 11 min.", "HSE06 single point (18 atoms, 75 k-points): 44 s on 16 vCPUs (Intel Xeon).", "r²SCAN single point (18 atoms, 48 k-points): 11 s on 4 vCPUs (Intel Xeon).", "r²SCAN single point (18 atoms, 600 k-points): 18 s on 16 vCPUs (Intel Xeon).", "r²SCAN single point with band energies, 4 runs (18 atoms, 320 k-points): from 14 s (bands at 33 k-points) to 35 s (bands at 475 k-points) on 16 vCPUs (Intel Xeon), summing to 93 s.", "r²SCAN+SOC single point with band energies (18 atoms, 196 k-points, with a search for the band edges over many further k-points): 42 s on 16 vCPUs (Intel Xeon).", "HSE06+SOC single point with band energies, 2 runs (18 atoms, 75 k-points): 8.2 min (bands at 4 k-points) and 11 min (bands at 18 k-points) on 32 vCPUs (Intel Xeon).", "Together these used 14 vCPU-hours.", "Of these, the runs added for a hybrid functional (methods run: HSE06) used 88 vCPU-minutes.", "Of these, the runs added for HSE06 with spin–orbit coupling (methods run: HSE06, r²SCAN, r²SCAN+SOC, HSE06+SOC) used 13 vCPU-hours.", "A calculation may also rest on runs that weren't added for it."]}}